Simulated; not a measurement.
{"formula": "HPOF2", "space_group": "Pbca", "property": "orbital make-up of the electronic states", "method": {"name": "r²SCAN+rVV10, with Löwdin's projections of the states", "program": "our DFT code", "known_error": "In our tests on 61 crystals, our DFT code and VASP agreed within 0.05 eV on a centre and 1 point on a share nine times in ten, but another choice of orbitals often changes a share by 10 to 60% of itself, and typically moves a centre by 0.1 eV, or by 0.3 for an early metal's d and 0.7 for a metal's p."}, "notes": ["Our DFT code projects the states on free atoms' orbitals, made orthogonal by Löwdin's method, and our own script averages over energy, so counts and shares are approximate.", "A shell's centre is the mean energy of the middle 80% of its filled states, over all its element's atoms, and its marks are the means around their 10% and 90% points. Its count includes its share of the bonds, so a formally empty shell has one too.", "What a shell has below the lowest energy that is counted, as in the 2s bands of N, O and F, is left out, so its count can be short.", "Energies are from the valence-band top, and states are counted down to −12 eV. A shell may have gaps between its marks, so its centre is a mean and needn't be a level. Weight in a distant band can pull a mark far out, and the centre too.", "The shares of the highest filled and the lowest empty state are means over any states that are degenerate with them. Those within 0.3 eV can differ, since a flatter band nearby can outweigh that state.", "The rest of the states lies in shells that aren't named, such as most elements' outer s, or in no orbital, as between the atoms.", "The remaining notes are on the crystal's structure and ground state.", "In a crystal of molecules, the gap in r²SCAN+rVV10 was typically 35 to 45% narrower than by G₀W₀ in our tests."], "values": {"filled_shells": {"H 1s": {"electrons_per_atom": 1.0, "centre_eV": -3.92, "lower_mark_eV": -8.4, "upper_mark_eV": -0.5}, "P 3p": {"electrons_per_atom": 1.4, "centre_eV": -5.03, "lower_mark_eV": -7.4, "upper_mark_eV": -0.9}, "O 2p": {"electrons_per_atom": 5.0, "centre_eV": -1.19, "lower_mark_eV": -4.2, "upper_mark_eV": -0.1}, "F 2p": {"electrons_per_atom": 5.5, "centre_eV": -4.53, "lower_mark_eV": -7.4, "upper_mark_eV": -2.7}}, "shares_within_0.3_eV_of_the_valence_band_top_percent": {"O 2p": 81, "F 2p": 6, "H 1s": 6, "P 3p": 3, "the rest": 4}, "shares_within_0.3_eV_of_the_conduction_band_bottom_percent": {"P 3p": 45, "F 2p": 6, "O 2p": 6, "H 1s": 4, "the rest": 39}, "shares_of_the_highest_filled_state_percent": {"O 2p": 84, "F 2p": 6, "H 1s": 4, "P 3p": 3, "the rest": 4}, "shares_of_the_lowest_empty_state_percent": {"P 3p": 49, "F 2p": 6, "O 2p": 5, "H 1s": 2, "the rest": 38}}, "structure": {"cell": {"a": 5.882, "b": 6.232, "c": 14.02}, "sites": [["H", "8c", 0.0764, 0.1529, 0.1837], ["P", "8c", 0.0587, 0.6864, 0.8536], ["O", "8c", 0.2281, 0.5812, 0.7936], ["F", "8c", 0.1108, 0.026, 0.601], ["F", "8c", 0.1582, 0.7155, 0.4461]], "relaxed_in": "r²SCAN+rVV10", "starting_structure": "a calculated one from the Materials Project"}, "ground_state": {"method": "r²SCAN+rVV10", "program": "our DFT code", "energy_above_hull_meV_per_atom": 26, "magnetic_order": "none"}, "run_times": {"this_property": ["Our DFT code, r²SCAN+rVV10 single point with density of states (40 atoms, 60 k-points, 360-point k-mesh for the density of states): 40 s on 16 vCPUs (AMD EPYC)."]}}